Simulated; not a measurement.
{"formula": "YMo2Ga2", "space_group": "I4/mmm", "property": "relaxed structure and formation energy", "method": {"name": "r²SCAN", "program": "dft", "known_error": "On alloys and other crystals with few anions or none in our tests, it missed measured formation enthalpies by 0.05 eV per atom and volumes by 1.5% on average. Its competing phases and elements may have used any of our builds. Put on one zero, their energies agreed within 0.13 meV per atom in nine of ten, but about one magnetic run in fifty ended in another state."}, "notes": ["A learned potential took the relaxation's first steps, and DFT finished it. No distortion of lower symmetry was looked for, except any that an order of spins or orbitals brings, so the crystal may be unstable against one.", "The hull is built from a list of measured and predicted phases of these elements, in the same method. Most of those were relaxed by a learned potential and then loosely by DFT, which in a few left the potential's cell as it was.", "In our tests the cohesive energies of 22 transition metals missed by 0.4 eV per atom on average, and a compound carries its elements' errors in proportion.", "The states at the Fermi level are averaged over about 0.1 eV.", "The formation energy is relative to hcp Y (ferromagnetic in r²SCAN, unlike the real metal; the moments lower that metal by about 40 meV per Y atom), bcc Mo and α-Ga.", "Our list of phases has no other structure of this formula, so none was compared."], "structure": {"cell": {"a": 3.874, "c": 12.084}, "sites": [["Y", "2a", 0, 0, 0], ["Mo", "4d", 0, 0.5, 0.25], ["Ga", "4e", 0, 0, 0.3982]], "relaxed_in": "r²SCAN", "before_relaxation": {"source": "a calculated one from the Alexandria database", "space_group": "I4/mmm", "cell": {"a": 3.883, "c": 12.207}, "sites": [["Y", "2a", 0, 0, 0], ["Mo", "4d", 0, 0.5, 0.25], ["Ga", "4e", 0, 0, 0.3984]]}}, "values": {"formation_energy_eV_per_atom": -0.357, "energy_above_hull_meV_per_atom": 107, "cohesive_energy_eV_per_atom": 4.57, "band_gap_eV": 0.0, "states_at_fermi_level_per_eV_per_atom": 0.28, "unenhanced_sommerfeld_coefficient_mJ_per_K2_per_mol_of_atoms": 0.67, "density_g_per_cm3": 7.69, "volume_Å3_per_atom": 18.14, "magnetic_order": "none", "dimensions_of_bonding": 3, "is_polar": false, "nearest_neighbours_Å": {"Ga–Ga": 2.46, "Mo–Ga": 2.64, "Y–Ga": 3.0}, "neighbours": {"Y": "8 Ga at 3.00 Å", "Mo": "4 Ga at 2.64 Å and 4 Mo at 2.74 Å", "Ga": "1 Ga at 2.46 Å, 4 Mo at 2.64 Å and 4 Y at 3.00 Å"}, "shortest_distances_of_other_pairs_Å": {"Y–Mo": 3.59, "Y–Y": 3.87}, "lowest_mixture_of_other_formulas": [{"formula": "YGa2", "space_group": "P6/mmm", "share_of_atoms": 0.6, "formation_energy_eV_per_atom": -0.773, "structure_is_from": "the Materials Project"}, {"formula": "Mo", "share_of_atoms": 0.4}], "energy_above_that_mixture_meV_per_atom": 107}, "notes_on_the_results": {"notes": ["No lower state came from starting with parallel spins."]}, "run_times": {"relaxation_and_ground_state": ["The learned potential PET-MAD, first guess at the structure, which DFT may not use (5 atoms): 11 s on 4 vCPUs (Intel Xeon).", "r²SCAN single point, 5 runs (5 atoms): from 4 s (400 k-points, light settings) to 8 s (972 k-points) on 4 vCPUs (AMD EPYC), summing to 32 s.", "r²SCAN relaxation (5 atoms, 400 k-points, 5 steps): 13 s on 4 vCPUs (AMD EPYC).", "r²SCAN single point with band energies (5 atoms, 512 k-points, bands at 210 k-points): 11 s on 4 vCPUs (AMD EPYC).", "Together these used 4.5 vCPU-minutes."]}}